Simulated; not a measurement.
{"formula": "TlHgScBr6", "space_group": "P312", "property": "orbital make-up of the electronic states", "method": {"name": "r²SCAN+rVV10, with Löwdin's projections of the states", "program": "our DFT code", "known_error": "In our tests on 61 crystals, our DFT code and VASP agreed within 0.05 eV on a centre and 1 point on a share nine times in ten, but another choice of orbitals often changes a share by 10 to 60% of itself, and typically moves a centre by 0.1 eV, or by 0.3 for an early metal's d and 0.7 for a metal's p."}, "notes": ["Our DFT code projects the states on free atoms' orbitals, made orthogonal by Löwdin's method, and our own script averages over energy, so counts and shares are approximate.", "A shell's centre is the mean energy of the middle 80% of its filled states, over all its element's atoms, and its marks are the means around their 10% and 90% points. Its count includes its share of the bonds, so a formally empty shell has one too.", "Energies are from the valence-band top, and states are counted down to −17 eV. A shell may have gaps between its marks, so its centre is a mean and needn't be a level. Weight in a distant band can pull a mark far out, and the centre too.", "The shares of the highest filled and the lowest empty state are means over any states that are degenerate with them. Those within 0.3 eV can differ, since a flatter band nearby can outweigh that state.", "The d shell of Sc is wide enough to take in part of the neighbours' states, so its weight in the filled states can be too high.", "These states are calculated without spin–orbit coupling, which would split Br 4p, Hg 5d and Tl 6p.", "The remaining notes are on the crystal's structure and ground state.", "The gap of a halide in r²SCAN+rVV10 is typically 25 to 35% too narrow, by our tests."], "caution": "Some of these results are doubtful; see the notes after them.", "values": {"filled_shells": {"Tl 6s": {"electrons_per_atom": 2.0, "centre_eV": -3.39, "lower_mark_eV": -4.9, "upper_mark_eV": -0.3}, "Tl 6p": {"electrons_per_atom": 0.8, "centre_eV": null, "lower_mark_eV": null, "upper_mark_eV": -1.2}, "Hg 5d": {"electrons_per_atom": 10.0, "centre_eV": -5.86, "lower_mark_eV": -6.1, "upper_mark_eV": -4.6}, "Sc 3d": {"electrons_per_atom": 1.5, "centre_eV": null, "lower_mark_eV": null, "upper_mark_eV": -1.3}, "Br 4p": {"electrons_per_atom": 5.4, "centre_eV": -1.94, "lower_mark_eV": -3.7, "upper_mark_eV": -0.7}}, "shares_within_0.3_eV_of_the_valence_band_top_percent": {"Br 4p": 75, "Tl 6s": 18, "Hg 5d": 4, "Sc 3d": 1, "Tl 6p": 1, "the rest": 1}, "shares_within_0.3_eV_of_the_conduction_band_bottom_percent": {"Sc 3d": 32, "Br 4p": 23, "Tl 6p": 2, "the rest": 42}, "shares_of_the_highest_filled_state_percent": {"Br 4p": 76, "Tl 6s": 18, "Hg 5d": 5, "Sc 3d": 1}, "shares_of_the_lowest_empty_state_percent": {"Sc 3d": 36, "Br 4p": 15, "Tl 6p": 6, "the rest": 43}}, "structure": {"cell": {"a": 7.092, "c": 6.895}, "sites": [["Tl", "1a", 0, 0, 0], ["Hg", "1d", "1/3", "2/3", 0.5], ["Sc", "1f", "2/3", "1/3", 0.5], ["Br", "6l", 0.3826, 0.0165, 0.2713]], "relaxed_in": "r²SCAN+rVV10", "starting_structure": "a calculated one from the Alexandria database"}, "ground_state": {"method": "r²SCAN+rVV10", "program": "our DFT code", "energy_above_hull_meV_per_atom": 50, "magnetic_order": "none"}, "notes_on_the_results": {"notes": ["Part of Tl 6p lies far down, among the s bands, which pull its lower mark down to −14.3 eV, and can pull its centre too, which comes out at −4.81 eV, so neither is given as a value.", "Part of Sc 3d lies far down, among the s bands, which pull its lower mark down to −9.6 eV, and can pull its centre too, which comes out at −2.58 eV, so neither is given as a value.", "The rest of the states lies in shells that aren't named, such as most elements' outer s, or in no orbital, as between the atoms. At the conduction-band bottom it is so large that the named shells are a poor description. Most metals' empty p shells aren't projected on, so their neighbours' counts and shares take in part of that weight."]}, "run_times": {"this_property": ["Our DFT code, r²SCAN+rVV10 single point with density of states (9 atoms, 4×4×4 k-mesh, 648-point k-mesh for the density of states): 34 s on 16 vCPUs (Intel Xeon)."]}}